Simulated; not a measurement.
{"formula": "CuCdAlTe3", "space_group": "Cm", "property": "self-trapping of a carrier as a small polaron", "of": {"carrier": "hole"}, "method": {"name": "r²SCAN+rVV10 supercell at one k-point, searched from several distortions in PBEsol, with the carrier's self-interaction avoided by taking its energy from an orbital of the distorted, neutral cell and its forces from a run with a twentieth of it", "program": "VASP 6.6.1, with our DFT code for the permittivities", "known_error": "In 34 cases in oxides and halides, of which only three were free holes, it agreed with measurement on whether a carrier traps itself."}, "notes": ["A starting distortion around a single atom was calculated for Cu and Te, and for no other element.", "Only a few of the crystal's bonds and sites were distorted, so a trap elsewhere isn't ruled out.", "The values leave out spin–orbit coupling.", "The remaining notes are on the crystal's structure and ground state.", "r²SCAN+rVV10 puts Cu's and Ag's filled d levels too high, so such a compound's gap is typically 0.6 to 1.1 eV too narrow, and can close."], "values": {"trapping_energy_eV": 0.0}, "structure": {"cell": {"a": 14.451, "b": 4.342, "c": 6.21, "beta": 115.33}, "sites": [["Cu", "2a", 0, 0, 0], ["Cd", "2a", 0.3326, 0, 0.3168], ["Al", "2a", 0.6598, 0, 0.6341], ["Te", "2a", 0.1513, 0, 0.8802], ["Te", "2a", 0.5046, 0, 0.2199], ["Te", "2a", 0.8347, 0, 0.606]], "relaxed_in": "r²SCAN+rVV10", "starting_structure": "a calculated one, made by putting other elements into a structure from the Materials Project or the Crystallography Open Database and relaxing it with the learned potential PET-OMat"}, "ground_state": {"method": "r²SCAN+rVV10", "program": "our DFT code", "energy_above_hull_meV_per_atom": 16, "magnetic_order": "none"}, "repeats": [{"of": "the study of self-trapping", "report": ["Self-trapping wasn't repeated, since no localised state was found."]}], "notes_on_the_results": {"notes": ["The supercell has 48 atoms, and its images lie 10.7 Å apart. In that cell, at one mean-value k-point, away from Γ, VASP relaxed six starting distortions with PBEsol, in which none bound the hole, and then the likeliest of them with r²SCAN+rVV10. In r²SCAN+rVV10, at that k-point, the undistorted cell's highest filled orbital is 57% on Cu and 40% on Te, counting only what lies within spheres about the atoms.", "No self-trapped hole was found. From the likeliest starting structure it spread too far to count as localised in both functionals, even when the forces that it exerts on the atoms were artificially increased. So the trapping energy is given as 0. A large polaron, wider than the cell, isn't ruled out."]}, "run_times": {"this_property": ["Our DFT code, r²SCAN single point, 2 runs (6 atoms): 11 s (48 k-points) and 22 s (243 k-points) on 4 vCPUs (AMD EPYC).", "Our DFT code, r²SCAN single point with band energies, 2 runs (6 atoms, 48 k-points): 10 s (bands at 5 k-points) and 23 s (bands at 110 k-points) on 4 vCPUs (AMD EPYC).", "Our DFT code, r²SCAN DFPT Γ-point phonons, permittivity and Born charges with their ground state (6 atoms, 135 k-points, further k-points of its own for the field's response): 52 s on 16 vCPUs (AMD EPYC).", "pydefect, finite-size charge corrections, 3 runs: 2 to 3 s each on 4 vCPUs (AMD EPYC), summing to 8 s."]}}